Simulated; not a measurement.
{"formula": "Ca2Rh3As", "space_group": "R-3m", "property": "electric field gradients and quadrupole couplings", "method": {"name": "r²SCAN", "program": "dft", "known_error": "In our tests on 74 crystals, 83 quadrupole couplings of various elements lay typically 10% from the measured ones, and within 25% four times in five, though small ones can be far off."}, "notes": ["The gradients are for atoms at rest. Vzz is the tensor's principal value of largest size. A coupling is the size of eQVzz/h, for the isotope's tabulated quadrupole moment Q (Stone, IAEA, INDC(NDS)-0833, 2021)."], "caution": "Some of these results are doubtful; see the notes after them.", "structure": {"cell": {"a": 5.523, "c": 11.922}, "sites": [["Ca", "6c", 0, 0, 0.3725], ["Rh", "9d", 0.5, 0, 0.5], ["As", "3a", 0, 0, 0]], "relaxed_in": "r²SCAN", "starting_structure": "a calculated one from the Alexandria database"}, "values": {"sites": {"Ca": {"Vzz_1e21_V_per_m2": -0.42, "asymmetry": 0.0, "isotope": "43Ca", "quadrupole_coupling_size_MHz": 0.416, "highest_NQR_line_MHz": 0.089}, "Rh": {"Vzz_1e21_V_per_m2": -5.3, "asymmetry": 0.39}, "As": {"Vzz_1e21_V_per_m2": -2.5, "asymmetry": 0.0, "Vzz_axis": "along c", "isotope": "75As", "quadrupole_coupling_size_MHz": 18.8, "highest_NQR_line_MHz": 9.4}}}, "ground_state": {"method": "r²SCAN", "program": "dft", "energy_above_hull_meV_per_atom": 0, "magnetic_order": "none"}, "notes_on_the_results": {"notes": ["By Löwdin's projections, As's p orbital along the axis of Vzz holds 1.21 electrons, and the two across it 1.22 each on average. These counts move charge from anions to cations, so they compare only between sites with like neighbours, and to about 0.03 electron. In our tests an imbalance of under 0.2 electron followed the gradient poorly.", "At Ca and Rh, a coarser mesh of k-points may change the gradient by up to a quarter, or by 0.04 × 10²¹ V/m² where it is small."]}, "run_times": {"this_property": ["r²SCAN single point with electric field gradients (6 atoms, 16×16×16 k-mesh): 11 s on 16 vCPUs (AMD EPYC).", "r²SCAN single point with electric field gradients (6 atoms, 13×13×13 k-mesh): 24 s on 4 vCPUs (AMD EPYC).", "r²SCAN single point (6 atoms, 10×10×10 k-mesh): 18 s on 4 vCPUs (AMD EPYC).", "Together these used 5.7 vCPU-minutes."]}}